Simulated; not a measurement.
{"material": "amorphous Si₀.₇Ga₀.₃O₁.₈₅ on SiGe", "family": "amorphous insulators on silicon, germanium and other cubic channels", "design": {"channel": "SiGe", "host": "Si", "guest": "Ga", "share": 0.3, "nitrogen": 0}, "what": "one cell of amorphous Si₀.₇Ga₀.₃O₁.₈₅", "formula": "Ga12O74Si28", "method": "Quenched from the melt with the learned potential PET-MAD, which also gave the vibrations, and relaxed with its cell in r²SCAN (our DFT code). The gap with vibrations is from one snapshot, so its difference from the gap at rest is noisy. A gap is at Γ. It passes over one filled level for every 20 anions, and up to as many empty ones that are spread over fewer than ten atoms. The optical permittivity is from r²SCAN in VASP.", "check_against_measurements": {"summary": "This method failed its check, against internal photoemission from one group on 12 channels and photoemission from seven groups on silicon. Between channels, a change in the insulator's conduction edge over the channel's valence edge was 0.68 eV off (root mean square), where 0.5 was allowed and predicting no change gives 0.70. A change of insulator was 0.69 eV off for electrons, against 0.64, and 0.87 for holes, against 0.92. Without silica, both were about twice as far off as predicting no change. Against internal photoemission, the conduction edges of insulators other than silica lay 0.5 eV too low on silicon, on average, and 0.5 eV too high on germanium. Barriers for holes were 0.7 eV too high on average, and Al₂O₃'s and HfO₂'s on silicon 0.9 to 2.3 eV too high. Nine of the alloy channels weren't compared, SiGe among them. The channel's gap, which the barrier for electrons subtracts, is unchecked, as are the density, the permittivity and the bonds.", "properties": {}}, "caveats": ["By our own rule, a cell is partly crystallised if its cations' strongest Bragg peak is over half a perfect crystal's. Glassy ones have 0.15 to 0.4 of it, and some lie between.", "The hybrid's gaps of these glasses can miss those of real films by about 2 eV either way. Silica's is 9.9 eV against a measured 8.9 (Afanas'ev and Stesmans, 2000)."], "quench_ps": 13.8, "partly_crystallised": false, "density_g_cm3": 2.712, "optical_permittivity_zz": 2.277, "gap_ev": {"r2scan": 4.386, "hse06": 5.598, "dielectric_dependent_pbe0": 8.378, "dielectric_dependent_pbe0_with_vibrations": 8.346}, "cations": {"Ga": {"anions_around": 4.083, "median_bond_angstrom": 1.85}, "Si": {"anions_around": 4.0, "median_bond_angstrom": 1.624}}, "largest_force_left_ev_angstrom": 0.06, "structure_from_learned_potential": {"lattice_angstrom": [[11.948, 0.0, 0.0], [0.0, 11.948, 0.0], [0.0, 0.0, 11.948]], "sites_fractional": [["O", 0.8026, 0.9015, 0.3586], ["Ga", 0.5961, 0.7911, 0.6887], ["O", 0.8658, 0.9103, 0.1487], ["O", 0.1612, 0.2665, 0.5824], ["Si", 0.8573, 0.1851, 0.1435], ["O", 0.2943, 0.8699, 0.509], ["Si", 0.34, 0.5575, 0.8174], ["O", 0.5832, 0.6235, 0.9732], ["Si", 0.0559, 0.7001, 0.3158], ["O", 0.8579, 0.0286, 0.7345], ["O", 0.1732, 0.3208, 0.9719], ["Si", 0.4957, 0.2296, 0.3184], ["O", 0.9886, 0.1651, 0.1306], ["Si", 0.1269, 0.0055, 0.6264], ["O", 0.452, 0.5781, 0.742], ["O", 0.2239, 0.1711, 0.14], ["Si", 0.8358, 0.8415, 0.0399], ["Si", 0.7205, 0.1979, 0.9185], ["O", 0.8003, 0.2824, 0.8502], ["Si", 0.1762, 0.61, 0.627], ["O", 0.2294, 0.9802, 0.7167], ["O", 0.8175, 0.1006, 0.244], ["O", 0.4054, 0.0562, 0.1228], ["O", 0.8336, 0.3201, 0.1653], ["O", 0.2574, 0.659, 0.5297], ["Si", 0.1984, 0.9551, 0.8496], ["O", 0.2359, 0.2294, 0.7844], ["O", 0.6763, 0.7517, 0.824], ["Si", 0.9768, 0.784, 0.637], ["O", 0.5025, 0.8199, 0.9402], ["O", 0.321, 0.424, 0.8349], ["Si", 0.5632, 0.1332, 0.5355], ["O", 0.0614, 0.6801, 0.6229], ["O", 0.0066, 0.1539, 0.9154], ["O", 0.5459, 0.4515, 0.5802], ["O", 0.1669, 0.38, 0.3999], ["O", 0.7812, 0.1514, 0.0308], ["Ga", 0.9606, 0.0247, 0.8497], ["Si", 0.8316, 0.7832, 0.419], ["O", 0.7539, 0.4695, 0.0177], ["O", 0.5021, 0.244, 0.5844], ["Si", 0.9927, 0.6426, 0.0851], ["Si", 0.205, 0.3808, 0.528], ["O", 0.91, 0.7303, 0.0223], ["Ga", 0.9486, 0.2934, 0.8722], ["Ga", 0.135, 0.9749, 0.368], ["Si", 0.4221, 0.8883, 0.8558], ["O", 0.7168, 0.711, 0.4264], ["O", 0.4576, 0.6209, 0.1527], ["O", 0.2153, 0.0591, 0.9416], ["O", 0.0349, 0.3256, 0.755], ["Ga", 0.6431, 0.4376, 0.9251], ["O", 0.0451, 0.899, 0.6276], ["O", 0.0665, 0.1101, 0.6949], ["Si", 0.7252, 0.053, 0.7133], ["Ga", 0.1108, 0.1619, 0.0404], ["O", 0.6219, 0.6423, 0.6203], ["O", 0.9614, 0.3842, 0.9993], ["O", 0.7044, 0.8027, 0.0372], ["Ga", 0.4217, 0.9012, 0.5742], ["Ga", 0.4967, 0.2934, 0.0572], ["O", 0.1316, 0.4226, 0.1889], ["Si", 0.4663, 0.3588, 0.5226], ["Si", 0.3089, 0.0953, 0.2134], ["O", 0.5452, 0.8059, 0.5336], ["O", 0.1133, 0.5828, 0.3462], ["O", 0.6899, 0.9179, 0.7019], ["O", 0.1334, 0.796, 0.3859], ["O", 0.0562, 0.715, 0.1819], ["O", 0.6843, 0.1178, 0.6025], ["O", 0.6136, 0.2778, 0.9523], ["O", 0.5213, 0.6111, 0.4069], ["Si", 0.8733, 0.9776, 0.2682], ["Ga", 0.8019, 0.8514, 0.795], ["O", 0.442, 0.0197, 0.8702], ["O", 0.9127, 0.7649, 0.753], ["O", 0.07, 0.9211, 0.8629], ["O", 0.9269, 0.7131, 0.3533], ["O", 0.4862, 0.0313, 0.5708], ["Si", 0.5967, 0.6879, 0.4815], ["O", 0.6772, 0.1023, 0.8312], ["Ga", 0.3638, 0.0848, 0.9825], ["Ga", 0.4118, 0.6107, 0.2972], ["O", 0.542, 0.2586, 0.194], ["Si", 0.566, 0.529, 0.6865], ["O", 0.3797, 0.2439, 0.9592], ["Si", 0.4663, 0.5765, 0.0304], ["O", 0.8773, 0.7948, 0.545], ["O", 0.4881, 0.3465, 0.3896], ["O", 0.5013, 0.4433, 0.0132], ["O", 0.2916, 0.8603, 0.8827], ["Si", 0.8601, 0.4284, 0.0859], ["O", 0.9984, 0.9819, 0.3103], ["O", 0.3148, 0.4967, 0.2909], ["Si", 0.1842, 0.4719, 0.3011], ["O", 0.1487, 0.4823, 0.598], ["O", 0.4538, 0.845, 0.7267], ["O", 0.8472, 0.9217, 0.9272], ["O", 0.3391, 0.7376, 0.3346], ["Si", 0.2614, 0.7601, 0.4384], ["O", 0.153, 0.0413, 0.5017], ["O", 0.5755, 0.1499, 0.3996], ["Ga", 0.1057, 0.4406, 0.0443], ["O", 0.9173, 0.5398, 0.1414], ["O", 0.2378, 0.6147, 0.75], ["Si", 0.6176, 0.7512, 0.949], ["O", 0.6438, 0.4766, 0.7806], ["O", 0.3388, 0.3926, 0.5468], ["O", 0.3735, 0.1723, 0.3072], ["Si", 0.1218, 0.2355, 0.7065], ["O", 0.2483, 0.9917, 0.2732], ["O", 0.0835, 0.5847, 0.0033], ["Si", 0.2784, 0.3072, 0.8854], ["O", 0.3637, 0.6041, 0.9437]]}, "structure_after_r2scan": {"lattice_angstrom": [[12.166, 0.085, -0.377], [0.085, 12.075, 0.052], [-0.377, 0.052, 11.712]], "sites_fractional": [["O", 0.7959, 0.8988, 0.3551], ["Ga", 0.5919, 0.7912, 0.6973], ["O", 0.878, 0.9133, 0.1542], ["O", 0.137, 0.275, 0.5804], ["Si", 0.8637, 0.1733, 0.149], ["O", 0.3026, 0.8763, 0.4843], ["Si", 0.3585, 0.5591, 0.8106], ["O", 0.5897, 0.6381, 0.0104], ["Si", 0.0489, 0.7027, 0.3157], ["O", 0.862, 0.0362, 0.7286], ["O", 0.207, 0.3889, 0.9491], ["Si", 0.4875, 0.2341, 0.3159], ["O", 0.9895, 0.1346, 0.1422], ["Si", 0.123, 0.0075, 0.6307], ["O", 0.4662, 0.6003, 0.7451], ["O", 0.2165, 0.1903, 0.1254], ["Si", 0.8321, 0.8469, 0.0468], ["Si", 0.7214, 0.1837, 0.9175], ["O", 0.7941, 0.2747, 0.8541], ["Si", 0.1856, 0.6155, 0.6211], ["O", 0.2247, 0.9758, 0.7243], ["O", 0.8185, 0.0987, 0.2524], ["O", 0.3897, 0.0625, 0.1254], ["O", 0.8516, 0.3084, 0.164], ["O", 0.2623, 0.6713, 0.5287], ["Si", 0.1972, 0.9476, 0.8569], ["O", 0.2284, 0.2428, 0.7866], ["O", 0.6749, 0.7426, 0.8375], ["Si", 0.9836, 0.7843, 0.6406], ["O", 0.5055, 0.8256, 0.9381], ["O", 0.3571, 0.4237, 0.8041], ["Si", 0.56, 0.1332, 0.5349], ["O", 0.0712, 0.6854, 0.6208], ["O", 0.0005, 0.1443, 0.9187], ["O", 0.5153, 0.4632, 0.5796], ["O", 0.1516, 0.3794, 0.3929], ["O", 0.7859, 0.139, 0.0335], ["Ga", 0.96, 0.0132, 0.8484], ["Si", 0.8297, 0.7825, 0.419], ["O", 0.7674, 0.4551, 0.0085], ["O", 0.5208, 0.25, 0.5879], ["Si", 0.977, 0.639, 0.0828], ["Si", 0.1985, 0.376, 0.5239], ["O", 0.8823, 0.7241, 0.028], ["Ga", 0.9426, 0.2849, 0.8735], ["Ga", 0.136, 0.9782, 0.3711], ["Si", 0.4197, 0.8956, 0.8552], ["O", 0.7162, 0.715, 0.4287], ["O", 0.4504, 0.5731, 0.1625], ["O", 0.2101, 0.0536, 0.9461], ["O", 0.021, 0.3202, 0.7567], ["Ga", 0.658, 0.4135, 0.9134], ["O", 0.042, 0.9027, 0.6306], ["O", 0.0675, 0.1119, 0.6973], ["Si", 0.7305, 0.038, 0.7127], ["Ga", 0.1003, 0.1335, 0.0472], ["O", 0.625, 0.6439, 0.6209], ["O", 0.9748, 0.3733, 0.0023], ["O", 0.7, 0.8274, 0.046], ["Ga", 0.4249, 0.9082, 0.5642], ["Ga", 0.5035, 0.2956, 0.0477], ["O", 0.1468, 0.4498, 0.179], ["Si", 0.4586, 0.3548, 0.5234], ["Si", 0.2973, 0.1098, 0.2089], ["O", 0.5483, 0.8125, 0.5355], ["O", 0.1052, 0.5863, 0.352], ["O", 0.7024, 0.9023, 0.7076], ["O", 0.1326, 0.7984, 0.3776], ["O", 0.044, 0.7133, 0.1785], ["O", 0.6794, 0.0977, 0.5983], ["O", 0.6157, 0.2624, 0.948], ["O", 0.5225, 0.6226, 0.4058], ["Si", 0.8729, 0.9759, 0.2782], ["Ga", 0.8064, 0.8205, 0.8053], ["O", 0.4327, 0.0259, 0.8725], ["O", 0.9259, 0.7585, 0.7578], ["O", 0.0719, 0.9138, 0.8697], ["O", 0.9234, 0.7167, 0.3525], ["O", 0.4712, 0.0439, 0.5656], ["Si", 0.5999, 0.696, 0.4826], ["O", 0.6818, 0.0873, 0.8296], ["Ga", 0.3559, 0.0962, 0.9784], ["Ga", 0.4056, 0.6035, 0.3024], ["O", 0.5336, 0.2594, 0.1922], ["Si", 0.5639, 0.5353, 0.6827], ["O", 0.3809, 0.2515, 0.9534], ["Si", 0.4815, 0.566, 0.0361], ["O", 0.8801, 0.7936, 0.5475], ["O", 0.4826, 0.3482, 0.3892], ["O", 0.5273, 0.4409, 0.0018], ["O", 0.2971, 0.8587, 0.8886], ["Si", 0.8741, 0.4168, 0.0846], ["O", 0.9912, 0.9765, 0.3405], ["O", 0.3077, 0.5014, 0.3361], ["Si", 0.18, 0.4804, 0.3075], ["O", 0.1651, 0.4882, 0.5903], ["O", 0.4545, 0.8571, 0.7242], ["O", 0.8518, 0.9138, 0.9257], ["O", 0.3287, 0.7321, 0.3183], ["Si", 0.2627, 0.7622, 0.4256], ["O", 0.1574, 0.0416, 0.5081], ["O", 0.5671, 0.1502, 0.3971], ["Ga", 0.1106, 0.4582, 0.0304], ["O", 0.9206, 0.5304, 0.1436], ["O", 0.251, 0.6173, 0.7475], ["Si", 0.6174, 0.7577, 0.963], ["O", 0.6449, 0.4725, 0.7736], ["O", 0.3298, 0.356, 0.544], ["O", 0.3642, 0.1836, 0.305], ["Si", 0.1116, 0.2394, 0.7071], ["O", 0.2254, 0.0134, 0.2624], ["O", 0.0551, 0.5934, 0.9888], ["Si", 0.2902, 0.3298, 0.8715], ["O", 0.3794, 0.5955, 0.9428]]}, "run_times": ["r²SCAN and HSE06 on the channel's crystal in our DFT code (8 atoms): 40 s on 16 vCPUs (AMD EPYC).", "melt, quench and vibrations of the glass with PET-MAD, 6 runs (114 atoms): 1,283 to 2,801 s each on 4 vCPUs (AMD EPYC, Intel Xeon).", "r²SCAN relaxation of the glass in our DFT code, 6 runs (114 atoms): 145 to 784 s each on 16 vCPUs (AMD EPYC, Intel Xeon).", "levels of the glass in our DFT code, once with HSE06 and twice with dielectric-dependent PBE0, 6 runs (114 atoms): 273 to 791 s each on 16 vCPUs (AMD EPYC, Intel Xeon).", "melt and quench of the insulator on the channel with PET-MAD, 10 runs (238 atoms): 671 to 2,438 s each on 16 vCPUs (AMD EPYC, Intel Xeon).", "r²SCAN relaxation of the stack in our DFT code, 10 runs (238 atoms): 186 to 750 s each on 16 vCPUs (AMD EPYC, Intel Xeon)."]}